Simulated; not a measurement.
{"formula": "Sr2RhAu3Ga4", "space_group": "P-4m2", "property": "Mössbauer parameters", "of": {"nucleus": "197Au"}, "method": {"name": "r²SCAN", "program": "dft", "known_error": "Those of linear gold(I) were 11 to 38% too small, and those of square-planar gold(III) up to 1.9 mm/s off, most of all where the measured one is near zero."}, "notes": ["Spin–orbit coupling is left out, which can move the gradients at and beside Au. In our tests it moved some heavy elements' by next to nothing, and Bi's in Bi₂Se₃ by over half.", "The line was fitted to shifts from −1.47 to +2.45 mm/s, so one outside that range may be further off."], "caution": "Some of these results are doubtful; see the notes after them.", "structure": {"cell": {"a": 4.365, "c": 10.827}, "sites": [["Sr", "2g", 0, 0.5, 0.2474], ["Rh", "1a", 0, 0, 0], ["Au", "1b", 0.5, 0.5, 0], ["Au", "2g", 0, 0.5, 0.637], ["Ga", "1c", 0.5, 0.5, 0.5], ["Ga", "1d", 0, 0, 0.5], ["Ga", "2g", 0, 0.5, 0.8789]], "relaxed_in": "r²SCAN", "starting_structure": "a calculated one from the Alexandria database"}, "values": {"sites": {"Au1": {"isomer_shift_mm_per_s": null, "quadrupole_splitting_mm_per_s": 1.54, "Vzz_1e21_V_per_m2": 14.5, "asymmetry": 0, "Vzz_axis": "along c"}, "Au2": {"isomer_shift_mm_per_s": null, "quadrupole_splitting_mm_per_s": -0.59, "Vzz_1e21_V_per_m2": -5.52, "asymmetry": 0.18, "Vzz_axis": "along c (towards a neighbouring Ga)"}}}, "ground_state": {"method": "r²SCAN", "program": "dft", "energy_above_hull_meV_per_atom": 32, "magnetic_order": "none"}, "notes_on_the_results": {"notes": ["The parameters are for atoms at rest. Velocities are for the γ ray of 77.3 keV. The splitting has the sign of eQVzz, for the ground level's tabulated quadrupole moment Q of +547 mb (Stone, IAEA, INDC(NDS)-0833, 2021). A site's number counts its element's sites in the structure's order.", "At Au1 the isomer shift comes out as +3.38 mm/s.", "At Au2 the isomer shift comes out as +4.89 mm/s.", "At Au2, a coarser mesh of k-points changes the quadrupole splitting by 0.05 mm/s.", "By Löwdin's projections in the DFT code, Au1's d orbitals hold 9.55 electrons, and dxy + dx²−y² − (dxz + dyz)/2 − dz² is −0.03, with z along the axis of Vzz; Au2's d orbitals hold 9.56 electrons, and dxy + dx²−y² − (dxz + dyz)/2 − dz² is −0.01, with z along the axis of Vzz. These counts move charge from anions to cations, so they compare only between sites with like neighbours, and to about 0.03 electron. A positive imbalance makes Vzz more positive, but uneven p orbitals, which aren't counted, often outweigh it.", "The isomer shift is against a source in Pt, from the density at the nucleus by a straight line that is fitted to the measured shifts of 12 sites. It misses those by nearly a fifth of their range, so the shift isn't given as a value."]}, "run_times": {"this_property": ["r²SCAN single point with electric field gradients (10 atoms, 1,960 k-points): 3.6 min on 4 vCPUs (Intel Xeon).", "r²SCAN single point with electric field gradients on a coarser k-mesh as a check (10 atoms, 968 k-points): 95 s on 4 vCPUs (Intel Xeon).", "r²SCAN single point (10 atoms, 432 k-points): 42 s on 4 vCPUs (AMD EPYC).", "Together these used 23 vCPU-minutes."]}}